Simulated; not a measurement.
{"formula": "Ba4SrZn5", "space_group": "P4/mmm", "property": "optical response and colour of a metal", "method": {"name": "r²SCAN", "program": "dft", "known_error": "In our tests on 21 metals, its reflectance near 633 nm missed the measured one by 4 percentage points in the median, but by 19 to 28 in copper, TiN and AuAl₂, and in an earlier test by 38 in VN."}, "notes": ["The spectrum is that of independent particles, without local fields or spin–orbit coupling. The free electrons' damping isn't calculated, but taken as 0.1 eV. The transitions between bands are smeared by 0.1 eV, and their lifetimes, which would smooth peaks and dips, are left out.", "A reflectance is a flat surface's at normal incidence, and the colour is that of its mirror reflection in daylight. They and ε are means over polarisations. The film is free-standing and has that mean ε, and the sunlight is AM1.5G. The sphere is far smaller than the wavelength, and a value for a range is a mean over photon energy. The dip is the lowest clear local minimum from 390 to 750 nm, and its place is only rough.", "The lowest plasmon is taken as the first energy at which ε₁ rises through zero with an ε₂ under 2, or under 5 if that zero is sharp. The strongest peak of energy loss can lie far higher. Over 8 eV ε₁ often grazes zero, so the plasmon can be many eV wide, and another zero could have counted. Its energy hasn't been tested against measurement."], "values": {"unscreened_plasma_energy_of_free_electrons_eV": 4.31, "least_unscreened_plasma_energy_over_polarisations_eV": 3.72, "polarisation_of_plasmon_and_onset": "across c", "lowest_plasmon_eV": 8.61, "interband_onset_eV": null, "reflectance_percent": {"450 nm": 66, "550 nm": 59, "633 nm": 55, "650 nm": 54}, "permittivity_at_633_nm": {"ε1": -4.9, "ε2": 12}, "dip_in_reflectance": {"wavelength_nm": 670, "reflectance_percent": 54}, "interband_ε2": {"0.5 eV": 42, "0.75 eV": 32, "1 eV": 27, "1.25 eV": 16, "1.5 eV": 11, "2 eV": 12, "3 eV": 3.2, "5 eV": 3.1}, "plasmonic_quality_−ε1/ε2_at_633_nm": 0.39, "colour_CIELAB": {"L*": 82, "a*": -2, "b*": -5, "C*": 6}, "sunlight_absorbed_by_an_opaque_piece_percent": 34, "daylight_through_a_10_nm_film_percent": 35, "width_of_hyperbolic_range_eV": 0.0, "absorption_of_a_small_sphere_in_water_um2_per_um3": {"400 to 700 nm": 39, "700 to 1350 nm": 7.7}, "mean_interband_ε2_from_800_to_2500_nm": 24}, "structure": {"cell": {"a": 4.041, "c": 20.205}, "sites": [["Ba", "2g", 0, 0, 0.195], ["Ba", "2g", 0, 0, 0.3983], ["Sr", "1a", 0, 0, 0], ["Zn", "1d", 0.5, 0.5, 0.5], ["Zn", "2h", 0.5, 0.5, 0.0898], ["Zn", "2h", 0.5, 0.5, 0.2973]], "relaxed_in": "r²SCAN", "starting_structure": "a calculated one from the Alexandria database"}, "ground_state": {"method": "r²SCAN", "program": "dft", "energy_above_hull_meV_per_atom": 37, "magnetic_order": "none"}, "notes_on_the_results": {"notes": ["The free electrons' plasma energy is 4.31 eV (4.6 across c and 3.7 along c). The plasmon is given for light polarised across c, where the crystal conducts best. That polarisation's ε₁ first rises through zero at 3.60 eV, but with an ε₂ of 2.9 that is too damped to count as a plasmon. With such a loss a zero counts only if its width is under a fifth of its energy, and this one's width is 0.80 eV. The lowest zero that is sharp, or has little loss, is the plasmon at 8.61 eV.", "Up to 8 eV, the mean ε₂ of the transitions between bands has a local peak of 6.9 at 4.2 eV. For light polarised across c, the ε₂ of the transitions between bands is already over 1 at 0.3 eV, the lowest energy that is looked at, so no onset is given. A clear window, in which it stays under 1 just above the plasmon, is looked for only where the plasmon lies under 5 eV.", "Between 0.5 and 5 eV, a small sphere of it in water absorbs with its most prominent peak at 3.08 eV, where its cross-section for each volume is 105 μm² per μm³ and ε is −3.1 + 3.0i for the polarisation that absorbs most. By 5 eV that cross-section has risen further, to 158. The sphere's plasmon needs ε₁ near −3.5 and a small ε₂.", "From 4.04 eV to 4.15 eV, ε₁ is negative for one polarisation and positive for another. But to count as hyperbolic it has to be larger in size than ε₂ in both, and no such range is 0.05 eV wide. Within that stretch it comes nearest at 4.10 eV, where ε is 0.29 + 6.2i across c and −0.27 + 6.5i along c."]}, "run_times": {"this_property": ["r²SCAN single point with independent-particle optics (10 atoms, 256 k-points, 128-point k-mesh for the optics, 173 bands, k·p interpolation between the k-points): 1.9 min on 4 vCPUs (AMD EPYC)."]}}